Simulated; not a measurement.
{"formula": "LiMo2O5(AsO4)", "space_group": "Pmmn", "property": "elastic stiffness", "method": {"name": "r²SCAN, from the stresses under strains of about 1% with the atoms relaxed, at 0 K", "program": "dft", "known_error": "In our tests of r²SCAN on semiconductors and insulators without moments, the bulk modulus was typically 6% from the measured one (167 crystals), and the shear modulus 4%, mostly too high (57)."}, "notes": ["The constants are the independent ones, in Voigt's notation, with x along a and y in the plane of a and b.", "The first three moduli are a polycrystal's, as Hill's means of Reuss's and Voigt's bounds, and they give the sound speeds and the Debye temperature. The hydrostatic bulk modulus is a single crystal's, in the limit of zero pressure. The minimum conductivity is Cahill's estimate of what vibrations alone would carry in the same solid fully disordered, at high temperature, and isn't the crystal's.", "An elastically stable crystal can still have unstable vibrations.", "The remaining notes are on the crystal's structure and ground state.", "In a wide-gap oxide of Ti, V, Nb, Ta, Mo or W, the gap in r²SCAN is typically 0 to 15% below the measured edge of absorption, by our tests."], "caution": "Some of these results are doubtful; see the notes after them.", "structure": {"origin_choice": 2, "cell": {"a": 5.462, "b": 7.585, "c": 8.892}, "sites": [["Li", "2a", 0.25, 0.25, 0.1082], ["Mo", "4e", 0.25, 0.0398, 0.7617], ["As", "2b", 0.25, 0.75, 0.4566], ["O", "2a", 0.25, 0.25, 0.883], ["O", "4e", 0.25, 0.562, 0.5592], ["O", "4f", 0.007, 0.25, 0.6459], ["O", "8g", 0.0055, 0.5683, 0.8348]], "relaxed_in": "r²SCAN", "starting_structure": "a measured one from the Crystallography Open Database"}, "values": {"bulk_modulus_GPa": 58.3, "shear_modulus_GPa": 23.3, "young_modulus_GPa": 61.6, "poisson_ratio": 0.32, "elastically_stable": true, "elastic_constants_GPa": {"C11": 128, "C12": 33.7, "C13": 33.6, "C22": 155, "C23": 28.4, "C33": 74.3, "C44": 24.1, "C55": 8.6, "C66": 18.2}, "density_g_per_cm3": 3.77, "hydrostatic_bulk_modulus_GPa": 55.5, "bulk_modulus_bounds_GPa": [55.5, 61.0], "shear_modulus_bounds_GPa": [18.9, 27.7], "universal_anisotropy_index": 2.4, "bulk_over_shear_modulus": 2.51, "young_moduli_along_x_y_z_GPa": [110, 141, 62.9], "linear_compressibilities_along_x_y_z_per_TPa": [4.18, 3.67, 10.2], "longitudinal_sound_speed_km_per_s": 4.87, "transverse_sound_speed_km_per_s": 2.48, "mean_sound_speed_km_per_s": 2.78, "debye_temperature_K": 343, "minimum_lattice_thermal_conductivity_W_per_m_K": 0.93}, "ground_state": {"method": "r²SCAN", "program": "dft", "energy_above_hull_meV_per_atom": 19, "magnetic_order": "none"}, "notes_on_the_results": {"notes": ["The crystal is so anisotropic that its polycrystal's shear modulus, and what follows from that, is only a rough guide."]}, "run_times": {"this_property": ["r²SCAN relaxation in a fixed cell for the elastic constants, 7 runs (26 atoms, 48 k-points): from 16 s (5 steps) to 39 s (10 steps) on 16 vCPUs, summing to 3.2 min."]}}